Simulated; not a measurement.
{"formula": "EuMg2Bi2", "space_group": "P-3m1", "property": "electronic permittivity and Born charges", "method": {"name": "HSE06 perturbation theory, with the ions held, on the structure from r²SCAN+rVV10, in its magnetic order", "program": "dft", "known_error": "In our tests of HSE06 on 15 magnetic insulators, beside four in which it gave no value or didn't finish, the electronic permittivity was typically 6% from the measured one, and no crystal's mean error was much over 10%, except in two compounds of Eu, whose values were 20 and 51% too high."}, "notes": ["The indices and the reflectance, at normal incidence, hold well below the gap and above the vibrations, and the polarisability is by Clausius and Mossotti's relation. A single permittivity is a mean over directions, and the single index and the reflectance follow from the mean electronic permittivity. The principal indices are listed lowest first, and the birefringence is their spread.", "Tensors have x along a and y in the plane of a and b, and a Born tensor is that of the atom at its site's listed position, with a row for each direction of the field.", "The structure's stability wasn't tested in HSE06.", "The remaining notes are on the crystal's structure and ground state.", "r²SCAN can make the volume of a compound of divalent Eu 5% too small.", "r²SCAN puts europium's filled 4f states too high, so the real gap may be much wider than r²SCAN's.", "With spin–orbit coupling a gap in r²SCAN+rVV10 is usually too narrow, so it needn't be nearer the real one than the gap without.", "r²SCAN+rVV10 can choose the wrong magnetic order, or give one to a crystal that really has none."], "caution": "Some of these results are doubtful; see the notes after them.", "structure": {"cell": {"a": 4.773, "c": 7.8}, "sites": [["Eu", "1a", 0, 0, 0], ["Mg", "2d", "1/3", "2/3", 0.372], ["Bi", "2d", "1/3", "2/3", 0.7521]], "relaxed_in": "r²SCAN+rVV10", "starting_structure": "a measured one from the Crystallography Open Database"}, "values": {"electronic_permittivity": 11.5, "refractive_index": 3.38, "principal_refractive_indices": [3.375, 3.375, 3.402], "birefringence": 0.027, "reflectance_below_the_gap": 0.296, "electronic_polarisability_Å3_per_formula_unit": 28.5, "electronic_permittivity_tensor": [[11.4, 0, 0], [0, 11.4, 0], [0, 0, 11.6]], "born_charges_e": [{"site": "Eu", "mean": 2.53, "tensor": [[2.43, 0, 0], [0, 2.43, 0], [0, 0, 2.74]]}, {"site": "Mg", "mean": 1.82, "tensor": [[1.84, 0, 0], [0, 1.84, 0], [0, 0, 1.8]]}, {"site": "Bi", "mean": -3.09, "tensor": [[-3.05, 0, 0], [0, -3.05, 0], [0, 0, -3.17]]}]}, "ground_state": {"method": "r²SCAN+rVV10", "program": "dft", "energy_above_hull_meV_per_atom": 0, "magnetic_order": "antiferromagnetic"}, "notes_on_the_results": {"notes": ["Those differ slightly, which adds to the error of any difference between the runs, and can by itself fail a check.", "The field's first k-mesh was too coarse, so HSE06's response is from a finer one.", "Where the gap without exact exchange is narrow or closed, as it is here, HSE06's electronic permittivity can be far off.", "Spin–orbit coupling closes the gap in r²SCAN+rVV10, so these values, which leave it out, may be far off."]}, "run_times": {"this_property": ["HSE06 single point (10 atoms, 36 k-points, spin-polarised): 24 s on 16 vCPUs (AMD EPYC).", "HSE06 DFPT permittivity and Born charges with their ground state (10 atoms, 36 k-points, spin-polarised): 21 min on 32 vCPUs (AMD EPYC).", "PBEsol+U single point, 5 runs (10 atoms, spin-polarised): from 7 s (36 k-points) to 13 s (144 k-points) on 4 vCPUs (AMD EPYC), summing to 43 s.", "PBEsol+U search for the lowest filling of the orbitals, 2 runs (10 atoms, 9 k-points, spin-polarised, light settings): 4 s each on 4 vCPUs (AMD EPYC).", "PBEsol+U single point with band energies (10 atoms, 144 k-points, bands at 76 k-points, spin-polarised): 15 s on 16 vCPUs (AMD EPYC).", "PBEsol+U single point with band energies (10 atoms, 144 k-points, bands at 4 k-points, spin-polarised): 14 s on 4 vCPUs (AMD EPYC).", "HSE06 DFPT permittivity and Born charges with their ground state (10 atoms, 144 k-points, further k-points of its own for the field's response, spin-polarised): 79 min on 32 vCPUs (AMD EPYC).", "Together these used 53 vCPU-hours."]}}